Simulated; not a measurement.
{"guest": "Nb", "face": "Cu(111)", "about": "Nb in place of Cu, from the face inwards. That bears on whether it gathers at the face of a growing film of Cu, or is buried in it.", "method": "Plane-wave PAW DFT in VASP 6.6.1, with its usual datasets at 450 eV. rev-vdW-DF2 made the structures, from the proposals of the learned potential PET-MAD. RPBE, BEEF-vdW and r²SCAN+rVV10 are single points on those, with all lengths scaled to each one's own lattice. The face is an ideal one, in a small cell with no other defect, and energies are electronic unless they say otherwise. The slab is Cu54, 10.4 Å thick with its lowest 18 atoms held, in a cell of 0.51 nm² by 23.9 Å. Its k-mesh is 3×3 for structures and 7×7 for energies, which are extrapolated from a Gaussian smearing of 0.2 eV, and have a dipole correction. The slab's runs have no spin, and each state was tested for a magnet from one start in rev-vdW-DF2. Against rev-vdW-DF2's, lengths are +2.0% in RPBE, +1.6% in BEEF-vdW, -1.0% in r²SCAN+rVV10. The guest is counted from solid Nb, and the atom that it replaces from solid Cu.", "search": "One Cu atom was replaced in each of 3 of its planes. At each site, PET-MAD relaxed 32 starts up to 1.5 Å off the site, and DFT the lowest one or two that stayed within 2.4 Å of it and left the other atoms on theirs. Any structure in which whole planes of the film had slid was set aside, even if lower, since these values are for the unfaulted film. The guest may be lower between the atoms, on top of the face, or where a neighbour has filled the site, none of which is sought here, and nor is any barrier.", "known_errors": ["Our check against measurements, mostly quoted ones, had only lone atoms in pure metals, with no halogen and only two on a lattice site. It added the interstitials' zero-point energies. For the deepest H's energy against the enthalpy of solution in the bulk, in 14 cases (H), rev-vdW-DF2 was off by a mean 0.11 eV (24% of their mean size), and by 21% in the changes between them, which met our mark. The first figure is 42% in RPBE, 52% in BEEF-vdW and 23% in r²SCAN+rVV10. For the face's state against the deepest, beside the enthalpy of segregation, in 15 cases (C, S, Si and H), rev-vdW-DF2 was off by a mean 0.29 eV (23% of their mean size), and by 56% in the changes between them, which missed our mark. The first figure is 25% in RPBE, 25% in BEEF-vdW and 30% in r²SCAN+rVV10. Those on a lattice site were off by 0.70 eV (50%) and 0.75 eV (79%), against measurements that we had marked beforehand as weak.", "In random samples, the differences between a case's states and tops moved by a mean 0.01 eV (1% of their mean size) and at most 0.10 eV, in 174 cases, with two more k-points each way in rev-vdW-DF2. Lone atoms' formation energies then moved by a mean 0.01 eV (1% of their mean size) and at most 0.14 eV, in 171 cases. The Bader charges' grid wasn't tested.", "Our DFT code, a second code with its own datasets, differed on the energies between states and tops by a mean 0.02 eV (1% of their mean size) and at most 0.14 eV, in 122 cases, and in r²SCAN+rVV10 by a mean 0.02 eV (1% of their mean size) and at most 0.15 eV, in 122 cases. It didn't repeat the formation energies.", "On lattice sites, a larger slab moved those differences in rev-vdW-DF2 by a mean 0.11 eV (13% of their mean size) and at most 0.53 eV, in 18 cases, and the formation energies by a mean 0.09 eV (5% of their mean size) and at most 0.59 eV, in 20 cases.", "Between the atoms, a larger slab moved those differences in rev-vdW-DF2 by a mean 0.08 eV (4% of their mean size) and at most 0.37 eV, in 9 cases, and the formation energies by a mean 0.05 eV (4% of their mean size) and at most 0.20 eV, in 9 cases.", "With three times the starts, on the same potential, 1 of 119 states and 1 of 15 tops were new or over 0.05 eV lower."], "sites": [{"site_under_the_outermost_atoms_Å": 0.0, "the_guest_lies": "in the site", "formation_energy_eV": {"rev-vdW-DF2": 1.54, "RPBE": 1.57, "BEEF-vdW": 1.7, "r²SCAN+rVV10": 1.55, "range": "0.16 eV, 10% of their mean size", "signs": "agree"}, "energy_over_that_at_4.1_Å_eV": {"rev-vdW-DF2": 0.31, "RPBE": 0.4, "BEEF-vdW": 0.45, "r²SCAN+rVV10": 0.17, "range": "0.28 eV, 84% of their mean size", "signs": "agree"}, "in_rev-vdW-DF2": {"move_off_the_site_Å": 0.13, "height_over_the_clean_face's_outermost_atoms_Å": 0.13, "nearest_neighbours_Å": {"Cu": [2.59, 2.59, 2.59, 2.59, 2.59, 2.59, 2.65, 2.65, 2.65]}, "bader_charge_e": 0.88, "largest_move_of_a_film_atom_Å": 0.05, "it_and_its_neighbours_Å": "Nb 0.00 0.00 0.13; Cu 2.58 0.00 0.03; Cu 1.29 2.24 0.03; Cu 1.29 -2.24 0.03; Cu -1.29 2.24 0.03; Cu -1.29 -2.24 0.03; Cu -2.58 0.00 0.03; Cu -1.27 0.74 -2.07; Cu 0.00 -1.47 -2.07; Cu 1.28 0.74 -2.07"}}, {"site_under_the_outermost_atoms_Å": 2.1, "the_guest_lies": "in the site", "formation_energy_eV": {"rev-vdW-DF2": 1.26, "RPBE": 1.22, "BEEF-vdW": 1.31, "r²SCAN+rVV10": 1.4, "range": "0.18 eV, 14% of their mean size", "signs": "agree"}, "energy_over_that_at_4.1_Å_eV": {"rev-vdW-DF2": 0.03, "RPBE": 0.04, "BEEF-vdW": 0.06, "r²SCAN+rVV10": 0.02, "range": "0.04 eV, of values near zero", "signs": "too near zero to tell"}, "in_rev-vdW-DF2": {"move_off_the_site_Å": 0.13, "height_over_the_clean_face's_outermost_atoms_Å": -1.92, "nearest_neighbours_Å": {"Cu": [2.58, 2.58, 2.58, 2.59, 2.59, 2.59, 2.59, 2.59, 2.59, 2.68, 2.68, 2.68]}, "bader_charge_e": 0.98, "largest_move_of_a_film_atom_Å": 0.18, "it_and_its_neighbours_Å": "Nb 0.00 0.00 -1.92; Cu 1.30 -0.75 0.17; Cu -1.31 -0.75 0.17; Cu 0.00 1.51 0.17; Cu 1.30 -2.24 -2.04; Cu -1.30 -2.24 -2.04; Cu 2.59 0.00 -2.04; Cu 1.29 2.24 -2.04; Cu -1.29 2.24 -2.04; Cu -2.59 0.00 -2.04; Cu 0.00 -1.48 -4.15; Cu -1.29 0.74 -4.15; Cu 1.29 0.74 -4.15"}}, {"site_under_the_outermost_atoms_Å": 4.1, "the_guest_lies": "in the site", "formation_energy_eV": {"rev-vdW-DF2": 1.23, "RPBE": 1.17, "BEEF-vdW": 1.24, "r²SCAN+rVV10": 1.38, "range": "0.21 eV, 17% of their mean size", "signs": "agree"}, "in_rev-vdW-DF2": {"move_off_the_site_Å": 0.09, "height_over_the_clean_face's_outermost_atoms_Å": -4.06, "nearest_neighbours_Å": {"Cu": [2.58, 2.58, 2.58, 2.58, 2.58, 2.58, 2.61, 2.61, 2.61, 2.64, 2.64, 2.64]}, "bader_charge_e": 0.96, "largest_move_of_a_film_atom_Å": 0.14, "it_and_its_neighbours_Å": "Nb 0.00 0.00 -4.06; Cu 1.30 -2.23 -4.10; Cu -1.30 -2.23 -4.10; Cu 2.58 0.00 -4.10; Cu -2.58 0.00 -4.10; Cu 1.29 2.24 -4.10; Cu -1.29 2.24 -4.10; Cu 1.30 -0.75 -1.92; Cu 0.00 1.50 -1.92; Cu -1.30 -0.75 -1.92; Cu 0.00 -1.49 -6.24; Cu -1.29 0.75 -6.24; Cu 1.29 0.75 -6.24"}}], "run_times": ["rev-vdW-DF2 single points on a crystal at several volumes in VASP, 2 runs (1 atoms): 382 to 406 s each on 16 vCPUs (AMD EPYC).", "RPBE single points on a crystal at several volumes in VASP, 2 runs (1 atoms): 24 to 25 s each on 16 vCPUs (AMD EPYC, Intel Xeon).", "BEEF-vdW single points on a crystal at several volumes in VASP, 2 runs (1 atoms): 333 to 380 s each on 16 vCPUs (AMD EPYC).", "r²SCAN+rVV10 single points on a crystal at several volumes in VASP, 2 runs (1 atoms): 81 to 96 s each on 16 vCPUs (AMD EPYC).", "a search with the learned potential PET-MAD, 4 runs (54 atoms): 42 to 52 s each on 16 vCPUs (AMD EPYC, Intel Xeon).", "rev-vdW-DF2 relaxation of a slab in VASP, with the learned potential PET-MAD choosing the steps, 5 runs (54 atoms): 520 to 621 s each on 16 vCPUs (AMD EPYC).", "rev-vdW-DF2 single point on a slab in VASP, with Bader's charges by critic2, 4 runs (54 atoms): 702 to 1,276 s each on 16 vCPUs (AMD EPYC, Intel Xeon).", "RPBE, BEEF-vdW and r²SCAN+rVV10 single points on a slab in VASP, 4 runs (54 atoms): 4,762 to 9,984 s each on 16 vCPUs (AMD EPYC, Intel Xeon).", "rev-vdW-DF2 test for spin in VASP, 4 runs (54 atoms): 940 to 1,835 s each on 16 vCPUs (AMD EPYC, Intel Xeon)."]}